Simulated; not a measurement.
{"material": "amorphous Si₄₄B₃₇P₁₉ oxide", "nominal_atomic_percent": {"B": 12.71, "O": 65.64, "P": 6.53, "Si": 15.12}, "how_its_cells_were_made": "The learned potential PET-MAD-S 1.6 cooled 6 melts of about 99 atoms (starting temperature 4300 to 4500 K) at 120 K/ps, with its pressure corrected to DFT's, to 45% of their starting temperature, and then to 300 K in a few ps. VASP, in r²SCAN+rVV10 without spin, then relaxed each glass's atoms and volume at 0 K. Springs kept the hot anions from pairing. So fast a quench leaves more disorder than a real glass has, and the composition may really crystallise or unmix.", "cell": "Number 1 of 6. One cell's values scatter about the glass's.", "atoms_in_the_cell": {"B": 13, "O": 67, "P": 7, "Si": 15}, "structure": {"method": "A learned potential's quench, last relaxed in r²SCAN+rVV10 by our DFT code.", "cubic_cell_side_angstrom": 11.216, "positions_angstrom": {"B": [[4.5, 4.81, 6.48], [1.69, 7.68, 10.62], [10.9, 7.36, 5.51], [1.05, 7.32, 1.89], [7.15, 0.63, 1.25], [3.44, 3.11, 3.22], [3.45, 7.88, 2.12], [10.77, 3.12, 2.9], [6.69, 9.11, 4.97], [2.06, 4.22, 7.33], [9.19, 3.04, 10.0], [2.35, 10.31, 4.28], [9.7, 5.22, 10.9]], "O": [[9.02, 4.05, 10.92], [9.04, 9.42, 7.61], [2.76, 3.86, 2.3], [10.76, 1.09, 0.47], [9.24, 6.21, 0.54], [0.89, 7.49, 0.5], [6.53, 8.75, 3.57], [10.85, 6.18, 4.76], [0.8, 7.54, 6.3], [1.65, 6.81, 9.58], [5.28, 3.73, 6.17], [1.71, 4.76, 11.2], [9.74, 2.02, 2.63], [7.75, 2.87, 6.81], [1.16, 0.59, 9.8], [10.69, 5.44, 10.01], [10.4, 2.53, 9.68], [2.54, 8.74, 10.53], [9.04, 8.64, 1.21], [1.11, 10.2, 0.93], [3.31, 4.74, 7.09], [1.39, 3.52, 6.38], [3.48, 10.96, 4.48], [2.88, 2.66, 4.39], [1.49, 10.76, 3.28], [5.27, 10.82, 9.25], [7.01, 3.11, 4.25], [5.01, 6.09, 6.19], [10.41, 10.79, 2.46], [6.63, 1.25, 2.31], [9.75, 11.03, 9.67], [3.36, 9.23, 1.83], [0.27, 3.38, 1.71], [9.18, 6.76, 2.98], [0.29, 6.13, 2.33], [10.93, 0.98, 7.77], [5.81, 2.01, 8.32], [1.28, 1.0, 5.67], [3.45, 1.56, 9.16], [6.9, 7.73, 5.81], [5.69, 1.0, 4.77], [3.31, 11.2, 0.01], [4.67, 7.29, 2.19], [8.04, 2.6, 9.45], [5.48, 9.14, 11.16], [0.26, 2.81, 4.07], [8.49, 0.37, 1.18], [5.53, 9.68, 5.55], [7.36, 5.25, 5.84], [9.86, 8.18, 5.46], [6.39, 0.28, 0.14], [2.37, 7.13, 2.35], [9.93, 4.39, 3.23], [7.87, 0.46, 7.89], [1.92, 9.19, 4.95], [0.37, 8.54, 2.67], [6.13, 6.21, 3.94], [7.87, 9.86, 5.19], [10.26, 10.78, 5.65], [7.16, 6.96, 1.63], [1.46, 4.42, 8.54], [7.46, 9.82, 9.76], [4.74, 2.83, 2.98], [2.29, 2.31, 0.28], [3.04, 8.4, 7.14], [4.28, 0.35, 6.93], [1.04, 9.97, 7.11]], "P": [[10.39, 5.83, 3.31], [6.11, 10.23, 10.44], [1.81, 8.76, 6.47], [6.36, 6.38, 5.46], [9.88, 0.87, 1.63], [0.53, 10.01, 2.33], [8.69, 7.27, 1.49]], "Si": [[8.56, 10.48, 8.74], [6.86, 3.66, 5.74], [1.43, 2.53, 5.1], [10.86, 0.98, 9.43], [1.73, 3.59, 1.09], [6.0, 2.02, 3.57], [7.4, 1.98, 8.12], [4.68, 0.86, 8.4], [2.52, 1.16, 10.43], [1.08, 5.32, 9.83], [4.78, 11.07, 5.47], [9.21, 9.58, 5.99], [0.26, 0.12, 6.56], [6.12, 7.43, 2.8], [2.7, 9.82, 0.49]]}}, "density": {"method": "The volume that VASP's r²SCAN+rVV10 gave after the learned potential's quench.", "known_error": "It was 4% from the measured density (root mean square) in 45 oxide glasses and dense films.", "g_per_cm3": 2.18}, "thermal_conductivity": {"method": "Calculated by the harmonic theory of Allen and Feldman, in r²SCAN+rVV10 without spin, by our plane-wave PAW DFT code. That relaxed the cell's atoms again at its volume, to 0.003 eV/Å, and found its force constants by perturbation theory, at 500 eV and Γ. They were interpolated to 4×4×4 wavevectors, with the long-ranged forces of the Born charges. A mode's diffusivity sums its couplings to the others by the heat flux, and we gave that sum's delta function a Gaussian's standard deviation of 1.7 meV, which is four spacings of the lower half of the modes. The modes have Bose–Einstein statistics, and the structure is frozen at every temperature. Anharmonicity, the long free paths of sound waves, any electrons' heat and a film's interfaces are left out.", "known_error": "It usually reads low, and it failed its check on films. For about 55 bulk oxide glasses at room temperature, it gave a median 0.8 of the measured value, and 0.65 to 1.1 for eight in ten. About a quarter of those were measured as diffusivities, which we multiplied by our own heat capacities. For 19 oxide and nitride films the median was 0.8 too, but that range was 0.5 to 1.6, and it predicted the changes between one laboratory's films no better than assuming none. In–Zn and In–Ga–Zn oxides read 0.45 to 0.75, and no oxide of Hf or Zr could be checked. Other temperatures are nearly unchecked, and the cold values can be much lower still, as Si₃N₄'s was at 100 K.", "cautions": ["Some of these results are doubtful; see the notes after them."], "at_300_k_w_per_m_k": 0.757, "along_x_y_and_z_at_300_k_w_per_m_k": [0.767, 0.713, 0.79], "by_temperature_w_per_m_k": {"100 K": 0.381, "150 K": 0.521, "200 K": 0.622, "250 K": 0.698, "300 K": 0.757, "400 K": 0.841, "500 K": 0.898, "600 K": 0.937}, "notes_on_the_results": {"cautions": ["In this cell, some interpolated modes away from Γ are imaginary, and are left out."]}}, "dielectric_response": {"method": "Perturbation theory in r²SCAN+rVV10 by our DFT code, on a shifted 2×2×2 mesh, with the ions' part from the harmonic modes at Γ. One soft mode can dominate that part in a cell.", "known_error": "These weren't themselves checked against measurements. In 356 oxide cells both constants were a median 2% above those of a method in VASP, whose static constant erred by about 25% against measured oxides. That one was 1.6 to 1.8 times too high for five of nine films with much La or Zr, and only 0.4 to 0.6 of the four highest measured constants, those of Nb₂O₅, SrTa₂O₆, LaLuO₃ and a bismuth borate.", "electronic_dielectric_constant": 2.18, "static_dielectric_constant": 4.53, "mean_born_charges_e": {"B": 2.41, "O": -1.57, "P": 3.46, "Si": 3.3}}, "run_times": ["r²SCAN+rVV10 relaxation, perturbation theory with a field and Allen–Feldman sums in our DFT code (102 atoms): 453 s on 16 vCPUs (AMD EPYC)."]}